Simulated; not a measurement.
{"formula": "SrDy2O4", "space_group": "Pnma", "property": "effective masses", "method": {"name": "r²SCAN without spin–orbit coupling or phonons, as the bare bands' conductivity masses, averaged over each edge's carriers at 300 K", "program": "Our DFT code and BoltzTraP2 26.3.1", "known_error": "We have no test with 4f electrons in the core, and in our tests against HSE06 with spin–orbit coupling, r²SCAN's mean masses were 8% off for the electrons of 12 semiconductors and 13% off for the holes of nine, which were mostly too light."}, "notes": ["A carrier's mass is the harmonic mean over directions.", "The distance to the next band is the least at one k-point, among the states within 0.1 eV of the edge.", "Real 4f levels, which are left out, can lie within the gap, and then take the place of a band edge.", "The remaining notes are on the crystal's structure and ground state.", "Dy is calculated as trivalent, with its 4f electrons held in the core, so their moment and levels are left out. Its PAW file is pslibrary's, regenerated with an added f projector that was set by agreement with VASP.", "The gap in r²SCAN is usually too narrow, but the 4f levels that are left out, above all Pr's and Tb's, can really lie inside a wide gap, and make the real one narrower still."], "values": {"electron_mass_mₑ": 0.78, "electron_masses_by_direction_mₑ": {"along b": 0.54, "along c": 0.82, "along a": 1.3}, "electron_density_of_states_mass_mₑ": 0.81, "effective_density_of_conduction_states_at_300_K_per_cm3": 1.8e+19, "conduction_bottom_at": "Γ", "distance_to_the_next_conduction_band_eV": 0.37, "hole_mass_mₑ": 3.0, "hole_masses_by_direction_mₑ": {"along c": 2.4, "along a": 3.3, "along b": 3.6}, "hole_density_of_states_mass_mₑ": 2.8, "effective_density_of_valence_states_at_300_K_per_cm3": 1.2e+20, "valence_top_at": "Γ", "distance_to_the_next_valence_band_eV": 0.0}, "structure": {"cell": {"a": 10.054, "b": 3.409, "c": 11.91}, "sites": [["Sr", "4c", 0.2479, 0.25, 0.1496], ["Dy", "4c", 0.0765, 0.25, 0.8892], ["Dy", "4c", 0.0782, 0.25, 0.3883], ["O", "4c", 0.0739, 0.25, 0.5778], ["O", "4c", 0.2879, 0.25, 0.8247], ["O", "4c", 0.3738, 0.25, 0.5195], ["O", "4c", 0.4861, 0.25, 0.2836]], "relaxed_in": "r²SCAN", "starting_structure": "a calculated one from the Materials Project"}, "ground_state": {"method": "r²SCAN", "program": "our DFT code", "energy_above_hull_meV_per_atom": 0, "magnetic_order_without_4f_moments": "none"}, "run_times": {"this_property": ["Our DFT code, r²SCAN single point with band energies, 6 runs (28 atoms, 24 k-points): from 12 s (bands at 36 k-points) to 61 s (bands at 320 k-points) on 16 vCPUs (AMD EPYC), summing to 3.6 min.", "BoltzTraP2, band interpolation and Boltzmann transport (28 atoms, 10 bands, 391 irreducible k-points): 10 s on 4 vCPUs (AMD EPYC).", "Together these used 59 vCPU-minutes."]}}